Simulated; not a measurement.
{"formula": "K2HfSe3", "space_group": "Cmcm", "property": "refractive index and optical absorption", "method": {"name": "r²SCAN+rVV10 by independent particles, moved to HSE06's gap, without excitons, local fields, phonons or spin–orbit coupling", "program": "dft", "known_error": "In our tests on 54 crystals with direct gaps over 1.2 eV, it missed the refractive index measured below the gap by 3% on average, while Abbe numbers were about a quarter too high, and absorption near the edge was often only half the measured."}, "notes": ["The onsets share the error of HSE06's gap. In our tests on 150 semiconductors to which it gave 1 to 4 eV, HSE06 missed the measured gap by 0.3 eV on average, and was up to about 1 eV too narrow in ionic ones.", "Coordinates of k are in the reciprocal axes of the conventional cell.", "The remaining notes are on the crystal's structure and ground state.", "The gap in r²SCAN+rVV10 is typically 20 to 30% too narrow, by our tests."], "caution": "The crystal's structure or ground state is in some doubt; see the notes after the results.", "structure": {"cell": {"a": 12.214, "b": 8.727, "c": 7.068}, "sites": [["K", "8g", 0.16, 0.1689, 0.25], ["Hf", "4c", 0, 0.5872, 0.25], ["Se", "4c", 0, 0.8669, 0.25], ["Se", "8e", 0.3529, 0, 0]], "relaxed_in": "r²SCAN+rVV10", "starting_structure": "a calculated one from the Alexandria database"}, "values": {"refractive_index_at_long_wavelengths": 2.21, "electronic_permittivity": 4.88, "refractive_index_at_589_nm": 2.46, "refractive_index_at_589_nm_by_polarisation": {"along a": 2.25, "along b": 2.29, "along c": 2.79}, "birefringence_at_long_wavelengths": 0.208, "birefringence_at_589_nm": 0.54, "abbe_number": null, "onset_of_direct_absorption_at_1_per_μm_eV": 2.25, "onset_above_band_gap_eV": 0.08, "onset_of_direct_absorption_at_10_per_μm_eV": 2.51, "direct_absorption_at_589_nm_per_μm": 0, "efficiency_of_an_ideal_solar_cell_0.5_μm_thick_by_direct_absorption_percent": 17.2}, "ground_state": {"method": "r²SCAN+rVV10", "program": "dft", "energy_above_hull_meV_per_atom": 27, "magnetic_order": "none"}, "notes_on_the_results": {"notes": ["Every transition is moved up by 0.47 eV, which makes the least direct gap 2.16 eV, as in HSE06. That is also its band gap.", "The transition across r²SCAN+rVV10's least direct gap, at the zone-boundary point k = (1, 0, 0), is weak: its Kane energy 2|p|²/m is 0.49 eV, as a mean over polarisations (0.00 along a, 0.00 along b and 1.5 along c). The first transition at that point whose mean Kane energy is 1 eV or more lies 0.46 eV higher.", "Some polarisation reaches 1 per μm at 2.18 eV, and at 3.67 eV all of them do, a spread of 1.49 eV. By axis, it is first reached at 2.81 eV along a, 3.67 eV along b and 2.18 eV along c.", "Up to 9 eV, the mean ε₂, smoothed by 0.1 eV, has peaks of 2.0 at 2.7 eV, 7.5 at 4.6 eV, 5.4 at 6.5 eV and 5.8 at 7.1 eV.", "The mean index rises by 0.1999 from 656 to 486 nm, for an Abbe number of 7.3, which doesn't count, since the crystal absorbs at or near those wavelengths.", "Sunlight (AM1.5G) offers 11.3 mA/cm² above the band gap of 2.16 eV, of which a film 500 nm thick on a mirror, with no reflection at its front, absorbs 10.1. With only the radiative loss of a perfect absorber with that gap, a film's efficiency would be 17.2%.", "The remaining notes are on the crystal's structure and ground state.", "The crystal lies 27 meV per atom above another structure of this formula, one from OQMD in space group C2/m."]}, "run_times": {"this_property": ["HSE06 single point with band energies (12 atoms, 36 k-points, bands at 2 k-points): 48 s on 16 vCPUs (Intel Xeon).", "r²SCAN+rVV10 single point with independent-particle optics (12 atoms, 48 k-points, 12-point k-mesh for the optics, 168 bands, k·p interpolation between the k-points): 2.8 min on 4 vCPUs (Intel Xeon).", "r²SCAN+rVV10 single point with independent-particle optics (12 atoms, 48 k-points, 1 k-point for the optics, 34 empty bands): 83 s on 4 vCPUs (Intel Xeon).", "Together these used 30 vCPU-minutes."]}}